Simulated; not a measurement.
{"formula": "WIr", "space_group": "Pmma", "property": "phonon-limited electrical resistivity", "method": {"name": "Harmonic phonons and their coupling to the electrons by linear response in r²SCAN, without spin–orbit coupling, and then the Boltzmann equation, whose result our own script scales to the converged plasma energy", "program": "dft", "known_error": "In our tests it gave 0.35 to 1.6 times the measured resistivities of 37 compounds, and typically 0.85 times."}, "notes": ["The mesh of phonons stands for a supercell 11 Å wide. The electrons' smearing of 0.4 eV, with which the phonons were calculated, can hide a weak charge-density wave. For the sums over the Fermi surface, the phonons and their coupling were interpolated onto a much denser mesh.", "The resistivity that is given without an axis is the inverse of the conductivity's mean over directions, the mean free path is a mean too, and the plasma energy a root mean square.", "Spin–orbit coupling is left out, which may matter with W and Ir.", "In our tests on 20 superconductors, λ in r²SCAN was typically 1.5 times the value inferred from experiment."], "caution": "Some of these results are doubtful; see the notes after them.", "values": {"resistivity_300K_microohm_cm": 12, "resistivity_by_axis_300K_microohm_cm": {"a": 12, "b": 12, "c": 12}, "resistivity_rise_300K_percent_per_K": 0.36, "resistivity_77K_microohm_cm": 1.8, "resistivity_of_8nm_wire_along_best_of_three_axes_300K_microohm_cm": 18, "current_weighted_mean_free_path_300K_nm": 7.8, "drude_lifetime_300K_fs": 9.3, "electronic_thermal_conductivity_by_wiedemann_franz_300K_W_per_m_K": 62, "plasma_energy_eV": 6.7, "plasma_energy_by_axis_eV": {"a": 6.8, "b": 7.0, "c": 6.3}, "root_mean_square_fermi_speed_1e6_m_per_s": 0.65, "states_of_both_spins_at_fermi_level_per_eV_per_atom": 0.6, "electron_phonon_coupling_lambda": 0.5, "transport_electron_phonon_coupling": 0.49, "phonon_energy_below_which_half_of_the_transport_coupling_lies_meV": 18, "phonon_energy_below_which_half_of_the_resistivity_at_77K_lies_meV": 17}, "structure": {"cell": {"a": 4.456, "b": 2.766, "c": 4.827}, "sites": [["W", "2e", 0.25, 0, 0.1724], ["Ir", "2f", 0.25, 0.5, 0.6768]], "relaxed_in": "r²SCAN", "starting_structure": "a measured one from the Crystallography Open Database"}, "ground_state": {"method": "r²SCAN", "program": "dft", "energy_above_hull_meV_per_atom": 0, "magnetic_order": "none"}, "notes_on_the_results": {"notes": ["In μΩ cm, the resistivity is 1207 times the transport coupling, λ_tr, over the square of the plasma energy in eV, times 0.96 for how fully 300 K excites the phonons, and times 0.93 for the rest: the current favours the states that scatter least, and the bands change within kT of the Fermi level. The rise with temperature and the value at 77 K are by Ziman's formula, which at 77 K lay 10 to 80% above the full Boltzmann equation in our tests.", "The wire is a square one along b, the best of three directions at right angles, whose walls scatter every electron diffusely. Wires in other directions may differ: in our two tests on cubic metals, they gave up to 7% more in NiAl, and about twice as much in ReO₃.", "The mean free path isn't scaled to the converged plasma energy, and its convergence with the mesh for the Fermi surface wasn't checked. With an eighth of the points on the mesh for the Fermi surface, the resistivity comes out within 1%, and the wire's differs by 1%. The full mesh's density of states is within 3% of the converged one. The phonons' own mesh wasn't refined. At q = (0.5, 0, 0), q = (0.5, 0, 0.5), q = (0.5, 0.5, 0) and q = (0.5, 0.5, 0.5) in the reciprocal axes of the cell that is given, where a distortion would double the primitive cell, the phonons are merely interpolated, so an instability there could be missed."]}, "run_times": {"this_property": ["r²SCAN single point (4 atoms, 144 k-points): 3 s on 4 vCPUs (AMD EPYC 9R45).", "r²SCAN relaxation, 2 runs (4 atoms): 7 s (600 k-points, 4 steps) and 44 s (3,520 k-points, 6 steps) on 4 vCPUs (Intel Xeon).", "r²SCAN DFPT electron–phonon coupling with its ground state, Boltzmann resistivity and Eliashberg equations (4 atoms, 648 k-points, 24-point q-mesh, 12,288-point fine k- and q-mesh): 15 min on 60 vCPUs (AMD EPYC).", "Together these used 15 vCPU-hours."]}}